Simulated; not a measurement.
{"formula": "SrTaO2N", "space_group": "Pmc2_1", "property": "refractive index and optical absorption", "method": {"name": "r²SCAN by independent particles, moved to HSE06's gap, without excitons, local fields, phonons or spin–orbit coupling", "program": "dft", "known_error": "In our tests on 54 crystals with direct gaps over 1.2 eV, it missed the refractive index measured below the gap by 3% on average, while Abbe numbers were about a quarter too high, and absorption near the edge was often only half the measured."}, "notes": ["The onsets share the error of HSE06's gap. In our tests on 25 oxides of early transition metals to which it gave 2 to 4 eV, HSE06 missed the measured gap, mostly an edge of absorption, by 0.4 eV on average, and was usually too wide.", "The remaining notes are on the crystal's structure and ground state.", "The gap in r²SCAN is typically 20 to 30% too narrow, by our tests."], "values": {"refractive_index_at_long_wavelengths": 2.36, "electronic_permittivity": 5.55, "refractive_index_at_589_nm": 2.5, "refractive_index_at_589_nm_by_polarisation": {"along a": 2.25, "along b": 2.5, "along c": 2.72}, "birefringence_at_long_wavelengths": 0.318, "birefringence_at_589_nm": 0.474, "abbe_number": null, "onset_of_direct_absorption_at_1_per_μm_eV": 2.71, "onset_above_band_gap_eV": 0.42, "onset_of_direct_absorption_at_10_per_μm_eV": 3.81, "direct_absorption_at_589_nm_per_μm": 0, "efficiency_of_an_ideal_solar_cell_0.5_μm_thick_by_direct_absorption_percent": 9.0}, "structure": {"cell": {"a": 3.973, "b": 5.775, "c": 5.77}, "sites": [["Sr", "2a", 0, 0.2352, 0], ["Ta", "2b", 0.5, 0.2665, 0.499], ["O", "2a", 0, 0.2288, 0.4699], ["O", "2b", 0.5, 0.015, 0.2035], ["N", "2b", 0.5, 0.4894, 0.7396]], "relaxed_in": "r²SCAN", "starting_structure": "a calculated one from the Alexandria database"}, "ground_state": {"method": "r²SCAN", "program": "dft", "energy_above_hull_meV_per_atom": 0, "magnetic_order": "none"}, "notes_on_the_results": {"notes": ["Every transition is moved up by 0.68 eV, which makes the least direct gap 2.32 eV, as in HSE06. The band gap in HSE06 is 2.29 eV, and without phonons nothing is absorbed between the two.", "The transition across r²SCAN's least direct gap, at Γ, is weak: its Kane energy 2|p|²/m is 0.04 eV, as a mean over polarisations (0.13 along a, 0.00 along b and 0.00 along c). The first transition at that point whose mean Kane energy is 1 eV or more lies 0.44 eV higher.", "Direct absorption that is under 1 per μm, but can still matter in a thick piece, begins at the least direct gap of 2.32 eV.", "Some polarisation reaches 1 per μm at 2.60 eV, and at 3.66 eV all of them do, a spread of 1.06 eV. By axis, it is first reached at 3.66 eV along a, 2.93 eV along b and 2.60 eV along c.", "Up to 9 eV, the mean ε₂, smoothed by 0.1 eV, has peaks of 1.6 at 3.0 eV, 6.0 at 5.3 eV and 5.9 at 6.6 eV.", "The mean index rises by 0.1636 from 656 to 486 nm, for an Abbe number of 9.2, which doesn't count, since the crystal absorbs at or near those wavelengths.", "Sunlight (AM1.5G) offers 9.2 mA/cm² above the band gap of 2.29 eV, of which a film 500 nm thick on a mirror, with no reflection at its front, absorbs 5.0. With only the radiative loss of a perfect absorber with that gap, a film's efficiency would be 9.0%."]}, "run_times": {"this_property": ["HSE06 single point (10 atoms, 64 k-points): 7 s on 16 vCPUs (AMD EPYC).", "r²SCAN single point with independent-particle optics (10 atoms, 128 k-points, 90 bands, k·p interpolation between the k-points): 58 s on 4 vCPUs (Intel Xeon).", "r²SCAN single point with independent-particle optics (10 atoms, 128 k-points, 1 k-point for the optics, 35 empty bands): 23 s on 4 vCPUs (Intel Xeon).", "Together these used 7.3 vCPU-minutes."]}}